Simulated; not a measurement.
{"material": "amorphous Nb₀.₆Ta₀.₄O₁.₈₂N₀.₄₅ on InAs", "family": "amorphous insulators on silicon, germanium and other cubic channels", "design": {"channel": "InAs", "host": "Nb", "guest": "Ta", "share": 0.4, "nitrogen": 0.2}, "what": "one cell of amorphous Nb₀.₆Ta₀.₄O₁.₈₂N₀.₄₅", "formula": "Nb18Ta12N14O54", "method": "Quenched from the melt with the learned potential PET-MAD, which also gave the vibrations, and relaxed with its cell in r²SCAN (our DFT code). The gap with vibrations is from one snapshot, so its difference from the gap at rest is noisy. A gap is at Γ. It passes over one filled level for every 20 anions, and up to as many empty ones that are spread over fewer than ten atoms. The optical permittivity is from r²SCAN in VASP.", "check_against_measurements": {"summary": "This method failed its check, against internal photoemission from one group on 12 channels and photoemission from seven groups on silicon. Between channels, a change in the insulator's conduction edge over the channel's valence edge was 0.68 eV off (root mean square), where 0.5 was allowed and predicting no change gives 0.70. A change of insulator was 0.69 eV off for electrons, against 0.64, and 0.87 for holes, against 0.92. Without silica, both were about twice as far off as predicting no change. Against internal photoemission, the conduction edges of insulators other than silica lay 0.5 eV too low on silicon, on average, and 0.5 eV too high on germanium. Barriers for holes were 0.7 eV too high on average, and Al₂O₃'s and HfO₂'s on silicon 0.9 to 2.3 eV too high. Nine of the alloy channels weren't compared, SiGe among them. The channel's gap, which the barrier for electrons subtracts, is unchecked, as are the density, the permittivity and the bonds.", "properties": {}}, "caveats": ["By our own rule, a cell is partly crystallised if its cations' strongest Bragg peak is over half a perfect crystal's. Glassy ones have 0.15 to 0.4 of it, and some lie between.", "The hybrid's gaps of these glasses can miss those of real films by about 2 eV either way. Silica's is 9.9 eV against a measured 8.9 (Afanas'ev and Stesmans, 2000)."], "quench_ps": 13.8, "partly_crystallised": false, "gap_ev": {"r2scan": 2.869, "hse06": 3.699, "dielectric_dependent_pbe0": 4.1, "dielectric_dependent_pbe0_with_vibrations": 4.037}, "cations": {"Nb": {"anions_around": 5.5, "median_bond_angstrom": 1.971}, "Ta": {"anions_around": 5.167, "median_bond_angstrom": 1.975}}, "largest_force_left_ev_angstrom": 0.033, "structure_from_learned_potential": {"lattice_angstrom": [[11.582, 0.0, 0.0], [0.0, 11.582, 0.0], [0.0, 0.0, 11.582]], "sites_fractional": [["Nb", 0.8438, 0.3563, 0.5156], ["O", 0.6183, 0.6738, 0.4184], ["N", 0.7161, 0.9505, 0.0611], ["O", 0.6518, 0.2634, 0.2568], ["Nb", 0.4895, 0.2324, 0.2021], ["Ta", 0.2203, 0.6321, 0.1661], ["Ta", 0.0353, 0.4966, 0.5963], ["Nb", 0.6936, 0.9575, 0.6278], ["O", 0.4011, 0.6299, 0.2454], ["N", 0.3077, 0.0837, 0.4641], ["N", 0.443, 0.5329, 0.8759], ["Ta", 0.5209, 0.3894, 0.9263], ["N", 0.4705, 0.2854, 0.0487], ["O", 0.1114, 0.633, 0.5721], ["N", 0.3301, 0.1631, 0.1839], ["Ta", 0.2426, 0.0896, 0.3154], ["Ta", 0.8522, 0.8749, 0.0976], ["O", 0.4671, 0.8032, 0.8221], ["Nb", 0.7578, 0.5864, 0.0051], ["O", 0.5354, 0.2974, 0.7962], ["N", 0.7378, 0.8052, 0.2404], ["O", 0.0171, 0.3948, 0.4722], ["O", 0.3913, 0.0913, 0.706], ["O", 0.5423, 0.0762, 0.1715], ["O", 0.4966, 0.8268, 0.151], ["Nb", 0.0224, 0.4629, 0.0378], ["O", 0.8722, 0.7007, 0.3792], ["O", 0.6771, 0.3184, 0.5105], ["Ta", 0.6977, 0.1735, 0.3825], ["Nb", 0.1446, 0.3052, 0.8284], ["Nb", 0.2819, 0.6882, 0.5691], ["O", 0.6481, 0.7696, 0.6672], ["O", 0.1272, 0.2171, 0.3097], ["O", 0.8724, 0.1356, 0.8799], ["Nb", 0.6178, 0.932, 0.1896], ["Nb", 0.8343, 0.866, 0.3591], ["O", 0.6147, 0.5199, 0.6832], ["Nb", 0.9797, 0.2618, 0.2679], ["O", 0.7835, 0.4823, 0.3885], ["N", 0.4423, 0.6807, 0.6284], ["Nb", 0.9987, 0.1222, 0.9805], ["O", 0.9511, 0.1691, 0.1412], ["O", 0.2161, 0.7557, 0.2608], ["O", 0.6631, 0.6581, 0.8906], ["O", 0.0773, 0.4307, 0.7374], ["O", 0.478, 0.2419, 0.5797], ["Ta", 0.3704, 0.502, 0.3432], ["O", 0.8769, 0.5054, 0.605], ["O", 0.0483, 0.3055, 0.9802], ["N", 0.3052, 0.2715, 0.8824], ["O", 0.5053, 0.485, 0.4525], ["O", 0.176, 0.4801, 0.9362], ["Ta", 0.527, 0.7827, 0.5105], ["O", 0.049, 0.0648, 0.6091], ["Ta", 0.5624, 0.6661, 0.7555], ["Nb", 0.291, 0.5897, 0.886], ["N", 0.073, 0.1597, 0.8186], ["N", 0.8614, 0.2377, 0.3853], ["O", 0.8395, 0.9932, 0.6897], ["O", 0.8468, 0.7287, 0.0283], ["N", 0.8942, 0.5053, 0.9614], ["O", 0.2845, 0.5447, 0.4735], ["O", 0.9329, 0.92, 0.2415], ["O", 0.0717, 0.6091, 0.1088], ["O", 0.7321, 0.0273, 0.3189], ["Ta", 0.0962, 0.9444, 0.5139], ["O", 0.9682, 0.9655, 0.0103], ["Nb", 0.3265, 0.1524, 0.0128], ["Nb", 0.4749, 0.9606, 0.7925], ["O", 0.6272, 0.9906, 0.7928], ["Nb", 0.5444, 0.4104, 0.5843], ["N", 0.8801, 0.2605, 0.6431], ["Nb", 0.3895, 0.8153, 0.2801], ["O", 0.7183, 0.8715, 0.4921], ["O", 0.5207, 0.8888, 0.3615], ["O", 0.9762, 0.4034, 0.1882], ["Ta", 0.9348, 0.1288, 0.7185], ["O", 0.2037, 0.8413, 0.5793], ["O", 0.7217, 0.5761, 0.1648], ["Ta", 0.3735, 0.2597, 0.7212], ["O", 0.6618, 0.4424, 0.9742], ["O", 0.525, 0.143, 0.3851], ["O", 0.1149, 0.9921, 0.3604], ["N", 0.5067, 0.9355, 0.6035], ["O", 0.4003, 0.4176, 0.6598], ["O", 0.4084, 0.0333, 0.9316], ["N", 0.3703, 0.7626, 0.4435], ["Nb", 0.4572, 0.0844, 0.5227], ["O", 0.2211, 0.2752, 0.6758], ["O", 0.9604, 0.8725, 0.4907], ["Nb", 0.7427, 0.6194, 0.3266], ["O", 0.232, 0.4885, 0.2446], ["O", 0.2534, 0.6604, 0.7516], ["O", 0.4196, 0.3557, 0.2952], ["O", 0.3115, 0.951, 0.2519], ["O", 0.2899, 0.68, 0.0238], ["O", 0.6715, 0.0929, 0.5452], ["O", 0.174, 0.1055, 0.0168]]}, "structure_after_r2scan": {"lattice_angstrom": [[11.832, 0.112, 0.125], [0.112, 11.663, 0.308], [0.125, 0.308, 11.137]], "sites_fractional": [["Nb", 0.8354, 0.3502, 0.5329], ["O", 0.6215, 0.6777, 0.4344], ["N", 0.7316, 0.948, 0.049], ["O", 0.6692, 0.2548, 0.2362], ["Nb", 0.5092, 0.2376, 0.19], ["Ta", 0.2004, 0.6358, 0.1426], ["Ta", 0.0445, 0.479, 0.5786], ["Nb", 0.687, 0.9538, 0.6371], ["O", 0.4497, 0.6449, 0.2457], ["N", 0.3212, 0.0841, 0.4558], ["N", 0.4358, 0.5411, 0.8829], ["Ta", 0.5261, 0.3974, 0.9121], ["N", 0.47, 0.282, 0.0266], ["O", 0.1162, 0.6132, 0.5412], ["N", 0.3492, 0.1738, 0.1923], ["Ta", 0.2465, 0.0898, 0.3105], ["Ta", 0.8527, 0.8567, 0.0974], ["O", 0.4465, 0.8049, 0.8253], ["Nb", 0.7516, 0.5831, 0.0044], ["O", 0.5281, 0.3105, 0.7764], ["N", 0.741, 0.7985, 0.2367], ["O", 0.0145, 0.3758, 0.4554], ["O", 0.3968, 0.1016, 0.7052], ["O", 0.5587, 0.0787, 0.1568], ["O", 0.4976, 0.8454, 0.1251], ["Nb", 0.0159, 0.4658, 0.0435], ["O", 0.8635, 0.6856, 0.3929], ["O", 0.6799, 0.3324, 0.5632], ["Ta", 0.7069, 0.1561, 0.3696], ["Nb", 0.1306, 0.2856, 0.8242], ["Nb", 0.2832, 0.6838, 0.5545], ["O", 0.6343, 0.7766, 0.674], ["O", 0.1357, 0.2181, 0.3196], ["O", 0.876, 0.1355, 0.9087], ["Nb", 0.6214, 0.9309, 0.1746], ["Nb", 0.8361, 0.8499, 0.3654], ["O", 0.5997, 0.5252, 0.7018], ["Nb", 0.9863, 0.2664, 0.2978], ["O", 0.775, 0.4741, 0.3974], ["N", 0.4376, 0.6829, 0.6243], ["Nb", 0.0034, 0.1126, 0.0092], ["O", 0.9624, 0.1711, 0.168], ["O", 0.2338, 0.7433, 0.2476], ["O", 0.6494, 0.6622, 0.898], ["O", 0.0857, 0.429, 0.735], ["O", 0.466, 0.2578, 0.5646], ["Ta", 0.3985, 0.5135, 0.3224], ["O", 0.8903, 0.4949, 0.6025], ["O", 0.0488, 0.3158, 0.9756], ["N", 0.2898, 0.2731, 0.8756], ["O", 0.5161, 0.4848, 0.4497], ["O", 0.1756, 0.5066, 0.9719], ["Ta", 0.5228, 0.7934, 0.5076], ["O", 0.0383, 0.0444, 0.6277], ["Ta", 0.5451, 0.6716, 0.7657], ["Nb", 0.2836, 0.5962, 0.8826], ["N", 0.0739, 0.1368, 0.8327], ["N", 0.8523, 0.2306, 0.4038], ["O", 0.8232, 0.9928, 0.706], ["O", 0.8402, 0.7234, 0.0138], ["N", 0.8918, 0.5071, 0.9611], ["O", 0.3035, 0.5536, 0.4525], ["O", 0.9382, 0.8958, 0.2462], ["O", 0.0468, 0.6135, 0.128], ["O", 0.7446, 0.0184, 0.3076], ["Ta", 0.0821, 0.933, 0.5225], ["O", 0.9817, 0.9574, 0.026], ["Nb", 0.3267, 0.1594, 0.0193], ["Nb", 0.4623, 0.9636, 0.798], ["O", 0.6117, 0.9845, 0.804], ["Nb", 0.5393, 0.417, 0.599], ["N", 0.8946, 0.2549, 0.6636], ["Nb", 0.3914, 0.8179, 0.2613], ["O", 0.7158, 0.8757, 0.4958], ["O", 0.5286, 0.8841, 0.3426], ["O", 0.9718, 0.4003, 0.1995], ["Ta", 0.9287, 0.1151, 0.7417], ["O", 0.1911, 0.8275, 0.5786], ["O", 0.7167, 0.5731, 0.1686], ["Ta", 0.3562, 0.2696, 0.7078], ["O", 0.6626, 0.4404, 0.9681], ["O", 0.5358, 0.1509, 0.3748], ["O", 0.1165, 0.995, 0.3703], ["N", 0.5038, 0.942, 0.6023], ["O", 0.3819, 0.4278, 0.6566], ["O", 0.396, 0.0349, 0.9399], ["N", 0.3694, 0.7836, 0.4372], ["Nb", 0.4621, 0.0962, 0.5218], ["O", 0.2103, 0.2653, 0.658], ["O", 0.9489, 0.863, 0.4989], ["Nb", 0.7351, 0.6151, 0.336], ["O", 0.2666, 0.5037, 0.2142], ["O", 0.24, 0.6496, 0.7357], ["O", 0.459, 0.3753, 0.2641], ["O", 0.3064, 0.9522, 0.2368], ["O", 0.274, 0.706, 0.003], ["O", 0.6686, 0.0938, 0.5431], ["O", 0.1751, 0.1195, 0.0476]]}, "run_times": ["r²SCAN and HSE06 on the channel's crystal in our DFT code (8 atoms): 52 s on 16 vCPUs (AMD EPYC).", "melt, quench and vibrations of the glass with PET-MAD, 6 runs (98 atoms): 921 to 2,043 s each on 4 vCPUs (AMD EPYC, Intel Xeon).", "r²SCAN relaxation of the glass in our DFT code, 6 runs (98 atoms): 343 to 698 s each on 16 vCPUs (AMD EPYC, Intel Xeon).", "levels of the glass in our DFT code, once with HSE06 and twice with dielectric-dependent PBE0, 6 runs (98 atoms): 243 to 594 s each on 16 vCPUs (AMD EPYC, Intel Xeon).", "melt and quench of the insulator on the channel with PET-MAD, 10 runs (246 atoms): 672 to 1,440 s each on 16 vCPUs (AMD EPYC, Intel Xeon).", "r²SCAN relaxation of the stack in our DFT code, 10 runs (246 atoms): 361 to 1,304 s each on 16 vCPUs (AMD EPYC, Intel Xeon)."]}